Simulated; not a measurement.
{"formula": "Y2O2Te", "space_group": "P6_3/mmc", "property": "Bader charges", "method": {"name": "r²SCAN, with Bader's analysis of the density", "program": "our DFT code", "known_error": "In our tests on over 100 crystals, our DFT code's and VASP's mean charges of an element differed by 0.01 e in the median, and by about 0.3 e at most, in perchlorates, where our DFT code's match a calculation with all the electrons."}, "notes": ["A Bader charge is not an oxidation state: in a salt it's usually smaller, and in an alloy it also counts how the atoms share the space.", "Our own script averages the atoms' charges, and gives any maximum of the density on a bond between two like atoms of a non-metal or metalloid to those atoms.", "The values leave out spin–orbit coupling.", "The remaining notes are on the crystal's structure and ground state.", "With spin–orbit coupling a gap in r²SCAN is usually too narrow, so it needn't be nearer the real one than the gap without."], "caution": "The crystal's structure or ground state is in some doubt; see the notes after the results.", "structure": {"cell": {"a": 3.906, "c": 14.388}, "sites": [["Y", "4f", "1/3", "2/3", 0.0973], ["O", "4f", "1/3", "2/3", 0.5597], ["Te", "2b", 0, 0, 0.25]], "relaxed_in": "r²SCAN", "starting_structure": "a guess, made by putting other elements into another crystal's structure, and relaxing or resizing it with learned potentials"}, "values": {"mean_charges_e": {"Y": 2.1, "O": -1.45, "Te": -1.29}, "mean_basin_volumes_Å3": {"Y": 13.7, "O": 15.4, "Te": 36.8}}, "ground_state": {"method": "r²SCAN", "program": "our DFT code", "energy_above_hull_meV_per_atom": 82, "magnetic_order": "none"}, "notes_on_the_results": {"notes": ["The remaining notes are on the crystal's structure and ground state.", "The crystal lies 82 meV per atom above another structure of this formula, one from the Materials Project in space group I4/mmm.", "At its size, the gap in r²SCAN is typically 20 to 40% too narrow, by our tests, and can be under half the real one."]}, "run_times": {"this_property": ["Our DFT code, r²SCAN single point with Bader charges (10 atoms, 300 k-points): 15 s on 4 vCPUs (Intel Xeon)."]}}